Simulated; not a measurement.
{"formula": "SrSn4Se8", "space_group": "R-3m", "property": "lattice thermal conductivity", "of": {"temperature_K": 600}, "method": {"name": "the phonons' Boltzmann equation with three-phonon, four-phonon and isotope scattering but none by electrons, and wave-like tunnelling between branches, on forces from r²SCAN+rVV10", "program": "The DFT code, phono3py 4.13 and FourPhonon 1.3, with our own scripts for the force constants", "known_error": "In our tests near 300 K, some in PBEsol, crystals that were too anharmonic for this method or had imaginary modes came out at 0.3 to 4 times the measured value."}, "notes": ["The crystal is taken as perfectly ordered, and any mixing of its elements on one kind of site, as in a solid solution, would usually lower the conductivity, and greatly if their masses differ widely.", "An element's sites are numbered in the order in which the structure lists them.", "The supercells' electrons are smeared by 0.2 eV, which weakens any anomaly that comes from the Fermi surface.", "Wavevectors q are in the reciprocal axes of the conventional cell.", "The values leave out spin–orbit coupling."], "caution": "Some of these results are doubtful; see the notes after them.", "structure": {"cell": {"a": 7.835, "c": 22.345}, "sites": [["Sr", "3a", 0, 0, 0], ["Sn", "3b", 0, 0, 0.5], ["Sn", "9d", 0.5, 0, 0.5], ["Se", "6c", 0, 0, 0.2368], ["Se", "18h", 0.164, 0.836, 0.0951]], "relaxed_in": "r²SCAN+rVV10", "starting_structure": "a calculated one from the Alexandria database"}, "values": {"conductivity_W_per_m_K": null}, "ground_state": {"method": "r²SCAN+rVV10", "program": "dft", "energy_above_hull_meV_per_atom": 84, "magnetic_order": "none"}, "notes_on_the_results": {"notes": ["The conductivity isn't settled, since in displacements as large as thermal motion's at 600 K the cubic forces are 32.0% of the harmonic ones, and we trust force constants of the lattice at rest only up to 30%. Its phonons' widths are on average 7.5% of their frequencies. The fitted force constants give no imaginary phonon.", "The solution itself came to 0.69 W/(m K), as a mean over directions. That and the figures below may be far off, and count as no values. In our tests, crystals that were too anharmonic mostly came out at 0.4 to 0.9 times their measured conductivities, but CuI at 4 times. The force constants were fitted to the forces in 88 randomly displaced supercells, without the long-range forces of Born charges, which need a gap.", "By direction, the solution came to 0.83 W/(m K) in the plane of a and b, and 0.41 along c.", "In r²SCAN+rVV10 the crystal has no gap, or one of under 0.1 eV. Heat that electrons carry, which is most of a good metal's, is left out, and so is their scattering of phonons. In our test, InAs, InSb and black phosphorus, whose calculated gaps are under 0.1 eV, came within 13% of their measured conductivities. Cu, TiC and θ-TaN came within 15% of the lattice's part in published calculations that have that scattering, but W was 4 times as high. Al was about 2 to 3.5 times as high as published even without it. TiN, HfN, TaC and NbC, which were checked for their high values, were 4 to 9 times as high as published lattice parts.", "The heat capacity is 1.35 MJ/(m³ K). In displacements as large as classical thermal motion's, the cubic forces are 32% of the harmonic ones. The strongest bonds set that figure, which says little of a loosely held atom. Over all the modes, most of which carry little heat, the phonons' widths are on average 7.5% of their frequencies. Four-phonon collisions make 12% of the scattering of those that carry the heat.", "Half of the heat is carried by phonons below 30 cm⁻¹, and nine tenths below 105, in a spectrum that reaches 236. Half is carried by free paths of over 6.3 nm, in modes that hold 1.5% of the heat capacity. Half is carried by phonons that are faster than 1.5 km/s, and half by those that live longer than 3.8 ps. These medians follow whichever modes still carry the heat, so more scattering can raise them. Those figures are of the mean over directions. In the worst one, half of the heat is carried by modes that hold 0.43% of the heat capacity, and the carriers' velocities have a median component that way of 1.0 km/s, and their lifetimes a median of 7.5 ps. In the best, those are 0.98%, 1.2 km/s and 3.6 ps.", "By frequency, in steps of 20 cm⁻¹ from zero, the shares of the heat are 28, 37, 12, 7, 5, 3, 2 and 1%, with 5% above 160. By branch, counted from the lowest at each wavevector, the first 6 carry 18, 22, 26, 4, 3 and 2%, and the other 33 together 24%.", "These are the 8 modes with the largest shares of the heat on this mesh of 729 wavevectors, each with its number of equivalent wavevectors, its frequency, speed and lifetime, and their joint share: branch 3 at q = (1/9, 0, 0), ×6, 20 cm⁻¹, 3.6 km/s, 14 ps, 6.1%; branch 2 at q = (1/9, 0, 0), ×6, 11 cm⁻¹, 2.0 km/s, 25 ps, 3.3%; branch 3 at q = (1/9, 0, 1/3), ×6, 21 cm⁻¹, 3.0 km/s, 12 ps, 3.0%; branch 1 at q = (1/9, 0, 0), ×6, 9 cm⁻¹, 1.6 km/s, 30 ps, 2.5%; branch 2 at q = (0, 1/9, 1/3), ×6, 12 cm⁻¹, 1.6 km/s, 29 ps, 2.2%; branch 3 at q = (0, 1/9, 1/3), ×6, 23 cm⁻¹, 3.0 km/s, 8.0 ps, 2.1%; branch 3 at q = (0, 0, 1/3), ×2, 13 cm⁻¹, 2.4 km/s, 34 ps, 2.1%; branch 3 at q = (1/9, 1/9, 1/3), ×12, 34 cm⁻¹, 2.9 km/s, 4.6 ps, 1.8%. The modes nearest Γ also stand for the longer waves that the mesh misses, so their shares, and those of the lowest frequencies, depend on the mesh.", "It would be 9% higher without four-phonon scattering, the same with one isotope of each element, and the same by relaxation times. Tunnelling between modes gives 32% of it, or 0.22 W/(m K), which is left out of the shares of the heat above. Our own correction for the longest sound waves, which phono3py's mesh samples poorly, gives 8% of the conductivity. In grains of 100 nm, whose walls scatter every phonon, it is 0.62 W/(m K), or 90% as much. That includes 0.22 W/(m K) of tunnelling, which was calculated again with the walls' scattering added to the modes' widths. Of the heat in those grains, tunnelling aside, half is carried below 34 cm⁻¹ and nine tenths below 115, and the lowest three branches carry 61%. With tunnelling, the conductivity within such a grain is 0.76 W/(m K) along a, 0.76 along b and 0.36 along c. Tunnelling isn't calculated again for the mean values without four-phonon scattering and with one isotope of each element, but is held at 0.22 W/(m K).", "By the fitted force constants, the lowest optical mode at Γ is 45 cm⁻¹, with 64% of its kinetic energy on Sn (48% on Sn1 and 15% on Sn2) and 29% on Se (24% on Se2); and the lowest mode of the waves that double the cell, at q = (0, 1/2, 1), is 15 cm⁻¹, with 38% of its kinetic energy on Se (36% on Se2), 35% on Sn (27% on Sn1) and 27% on Sr. Under 40 cm⁻¹ the fit can be off by tens of cm⁻¹, and can hide a weak instability. A mode can be low because its atoms are heavy, so these shares needn't show which atom is held most loosely.", "At 600 K its phonons are strongly damped. Heat then also shifts their frequencies, which is left out, and can change the value by a third or more.", "A separate calculation of its harmonic spectrum, by frozen waves, found no imaginary mode at its own wavevectors."]}, "run_times": {"this_property": ["Drawing of randomly displaced supercells: 1 s on 4 vCPUs (Intel Xeon).", "r²SCAN+rVV10 single point, 92 runs: from 19 s (52 atoms, 12 k-points) to 1.9 min (65 atoms, 40 k-points) on 16 vCPUs (AMD EPYC), summing to 72 min.", "phono3py and FourPhonon, phonon Boltzmann transport with three-phonon scattering and randomly sampled four-phonon processes, after a fit of force constants to given forces (13 atoms, 729 three-phonon q-points): 5.0 min on 16 vCPUs (AMD EPYC).", "Together these used 21 vCPU-hours."]}}